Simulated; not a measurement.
{"formula": "Sr4Nb2O9", "space_group": "C2/c", "property": "point defect", "of": {"defect": "Sr vacancy", "site": ["Sr", "8f", 0.1242, 0.2263, 0.6272]}, "method": {"name": "r²SCAN supercell at one k-point, searched from several starting structures in PBEsol, corrected for its size, and set against HSE06's band edges", "program": "VASP 6.6.1, with our DFT code for the band edges and the permittivity, and pydefect 0.10.1 for the correction"}, "notes": ["Only the nearest neighbours are listed, so longer bonds may be left out.", "The remaining notes are on the crystal's structure and ground state.", "In a wide-gap oxide of Ti, V, Nb, Ta, Mo or W, the gap in r²SCAN is typically 0 to 15% below the measured edge of absorption, by our tests."], "caution": "Some of these results are doubtful; see the notes after them.", "values": {"stable_charges": null, "transition_levels": null, "formation_energy_with_fermi_level_at_valence_band_top_eV": null, "formation_energy_with_fermi_level_in_mid_gap_eV": null}, "structure": {"cell": {"a": 10.271, "b": 17.727, "c": 10.079, "beta": 110.1}, "sites": [["Sr", "4e", 0, 0.2536, 0.25], ["Sr", "4e", 0, 0.6078, 0.25], ["Sr", "8f", 0.1242, 0.2263, 0.6272], ["Sr", "8f", 0.1143, 0.0802, 0.1315], ["Sr", "8f", 0.1373, 0.4257, 0.1251], ["Nb", "4c", 0.25, 0.25, 0], ["Nb", "4e", 0, 0.922, 0.25], ["Nb", "8f", 0.2593, 0.0779, 0.5114], ["O", "8f", 0.127, 0.1521, 0.3947], ["O", "8f", 0.1317, 0.0016, 0.8588], ["O", "8f", 0.0907, 0.075, 0.6094], ["O", "8f", 0.1291, 0.1641, 0.8657], ["O", "8f", 0.2187, 0.312, 0.83], ["O", "8f", 0.1037, 0.4301, 0.5699], ["O", "8f", 0.0812, 0.2922, 0.0234], ["O", "8f", 0.1622, 0.3509, 0.3431], ["O", "8f", 0.1762, 0.4904, 0.8685]], "relaxed_in": "r²SCAN", "starting_structure": "a calculated one from the Materials Project"}, "ground_state": {"method": "r²SCAN", "program": "our DFT code", "energy_above_hull_meV_per_atom": 6, "magnetic_order": "none"}, "notes_on_the_results": {"notes": ["By its imaginary polar vibration the perfect crystal would distort at 0 K, and these numbers are for the undistorted form.", "Charges from +4 to −2 were calculated, in a supercell of 60 atoms whose images lie 10.1 Å apart. There, at one mean-value k-point, away from Γ, VASP relaxed 53 defect structures with PBEsol, and then, with r²SCAN, the best at each charge that the defect held. A relaxation stops, often at its first step in the second functional, once it is predicted to gain under 4 meV more in the first or 8 meV in the second, and that gain is counted. One that runs out of steps may have up to 50 meV left. The size correction (after Kumagai and Oba) uses a static permittivity taken as 53 to over 200 by axis. In our DFT code's perturbation theory with r²SCAN a polar vibration is imaginary, at 82i cm⁻¹, so the crystal has no static permittivity of its own, and that vibration is taken as real and very soft. Of two sites it is on the one that is lowest at a charge of −2, by 0.37 eV in PBEsol. Its other charges were started only there, and on another site its levels may differ. Of the five sites that Sr has, only three were calculated.", "The band edges are HSE06's, by our DFT code, 4.4 eV apart. Aligned by the mean electrostatic potential, HSE06's valence-band top lies 0.73 eV below r²SCAN's, and its conduction-band bottom 0.32 eV above r²SCAN's, whose gap is 3.37 eV with the supercell's settings. Unless it is said below, a deep level stays put while those edges move, so its depth changes by that edge's shift.", "The defect's levels aren't settled, since at a charge of +1 the whole cell rearranged. Started from the same rearrangement, the perfect supercell falls by 0.26 eV in PBEsol, so at the search's rough settings the crystal itself isn't stable.", "The study goes on without counting those runs of the defect, so none of the numbers below is settled. As the Fermi level rises through the gap, the defect's charge goes from +4 to +2, then 0, then −2. (+4/+2) isn't settled: at a charge of +3, its electron might trap itself in so polar a crystal, and no distortion that would trap it was calculated. Whatever that state's energy, the charges +4 and +2 cross 0.80 eV above the valence-band top and 3.61 eV below the conduction-band bottom. The charge of +2 may not be stable at all, since the state at a charge of +3 may lie lower. (+2/0) lies 1.12 eV above the valence-band top and 3.30 eV below the conduction-band bottom. It takes more than one electron at once, but there the charge +1 lies 0.01 eV higher, so near that a negative U isn't shown. (0/−2) lies 1.24 eV above the valence-band top and 3.17 eV below the conduction-band bottom. It takes more than one electron at once (negative U), and there the charge −1 lies 0.30 eV higher.", "At a charge of −2, its 7 nearest O (at first 2.43 to 2.85 Å away) move by up to 0.4 Å outwards. At a charge of 0, one O atom nearby moves 3.1 Å, into the empty site, and then has 1 O at 1.48 Å. At a charge of +2, one O atom nearby moves 3.1 Å, into the empty site, and then has 2 O at 1.45 to 1.49 Å. At a charge of +4, one O atom nearby moves 3.1 Å, into the empty site, and then has 2 O at 1.44 to 1.51 Å, and 5 atoms have between them formed 3 O–O bonds of 1.44 to 1.51 Å.", "Formation energy, not settled: 0.02 eV with the Fermi level in mid-gap (−1.88 eV at the valence-band top and −4.39 eV at the conduction-band bottom), under the conditions of growth that favour the defect most, with a chemical potential, counted from the element at 0 K, of −4.95 eV for Sr, in equilibrium with O₂ gas at 1000 K and 1 bar, solid Sr₆Nb₂O₁₁ from Alexandria and solid Sr₅Nb₄O₁₅ from the Materials Project. Under the conditions that favour it least, it costs 3.43 eV more. Where the energy is below zero, the defect would form until it had moved the Fermi level. These energies put the crystal 1 meV per atom above its competing phases of other formulas, which is within the functional's error, so it is taken as level with them, which narrows the chemical potentials' range or fixes them.", "At a charge of 0 the defect can capture an electron from the conduction-band bottom, which frees 2.87 eV. Its luminescence isn't settled, since its levels aren't, so these numbers are only for information. The atoms then rearrange, by 18.4 amu^½ Å in mass-weighted distance, and give 2.93 eV to phonons, which is more than that, so it gives off no light. Of that relaxation, 0.28 eV is the correction for the cell's size, mostly for the ions' polarisation beyond it. The motion and its forces are only those within the cell. An atom moves by 1.5 Å or more, so that distance is too long if a like site lies nearer. By the forces that set off that motion, the phonons' mean energy is 22 meV, and so the Huang–Rhys factor is 132. The two states' parabolas cross 0.00 eV up, which is the classical barrier to capture without light. Any error in HSE06's gap passes into these energies. This capture is at the level (0/−1), 1.54 eV above the valence-band top and 2.87 eV below the conduction-band bottom. That isn't among the levels above, since the state at a charge of −1 misses being stable by 0.30 eV where it comes nearest. In that state, with one unpaired electron and 88% of the atoms' spin on two O, its 7 nearest O (at first 2.43 to 2.85 Å away) move by up to 0.6 Å outwards.", "At a charge of +4, +3, +2, +1 and 0 at least one starting structure didn't settle, or rearranged the whole cell, and is left out. It didn't settle on every site, so a lower one may have been missed. At a charge of 0 or above, the vacancy's holes can bond the anions around it in many ways. So further starting structures brought those anions together, or moved one towards the empty site. The most promising new structures, if any, were also relaxed in r²SCAN, and count where it finds them clearly lower. A still lower one isn't ruled out.", "These further numbers aren't settled. Another state at a charge of +1 isn't counted, since the whole cell rearranged. If it is counted, then by r²SCAN's own states, at +4, +2, +1, 0, −1 and −2, (+2/+1) lies 0.90 eV above the valence-band top, and (+1/−2) lies 1.27 eV above the valence-band top. A rearranged cell's energy may include the 0.26 eV that the perfect supercell gains too. With a calculated band mass of 1.7 free-electron masses, a hydrogen-like model would bind the electron at a charge of +3 by roughly 0.013 eV.", "The remaining notes are on the crystal's structure and ground state.", "The crystal's relaxation moved far from the starting structure.", "The crystal lies 6 meV per atom above another structure of this formula, one from the Materials Project in space group P6_3/m."], "on_the_method": {"known_error": "This sort of defect wasn't checked systematically, but donors' levels deeper than 0.1 eV were 0.4 eV from measured ones on average, and anion vacancies' 0.6 eV; formation energies were 0.5 eV off for Schottky and Frenkel pairs, nearly all in halides, and a like calculation of neutral oxygen vacancies was 0.8 eV off."}}, "run_times": {"this_property": ["Our DFT code, r²SCAN single point (60 atoms, 18 k-points): 12 s on 16 vCPUs (AMD EPYC).", "Our DFT code, HSE06 single point with band energies (60 atoms, 8 k-points, bands at 3 k-points): 8.5 min on 32 vCPUs (Intel Xeon).", "Our DFT code, r²SCAN single point with band energies (60 atoms, 3×3×3 k-mesh, bands at 4 k-points): 41 s on 16 vCPUs (Intel Xeon).", "Our DFT code, r²SCAN DFPT Γ-point phonons, permittivity and Born charges with their ground state (60 atoms, 18 k-points, further k-points of its own for the field's response): 16 min on 16 vCPUs (Intel Xeon).", "pydefect, finite-size charge corrections, 44 runs: 2 to 3 s each on 4 vCPUs, summing to 91 s.", "Its runs, timed or not, include those on the perfect crystal, and any on an element, but not those behind its hull of competing phases."]}}